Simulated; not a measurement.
{"formula": "Na2CeSb2S6", "space_group": "C2/m", "property": "point defect", "of": {"defect": "V on Sb's site"}, "method": {"name": "r²SCAN+rVV10 supercell at one k-point, searched from several starting structures in PBEsol, corrected for its size, and set against HSE06's band edges", "program": "VASP 6.6.1, with our DFT code for the band edges and the permittivity, and pydefect 0.10.1 for the correction", "known_error": "Twenty-nine levels of Ti to Cu, nearly all in tetrahedral semiconductors, were 0.2 eV from measured ones on average, but both in gaps of over 3.5 eV were 0.8 too high; formation energies were 0.5 eV off for Schottky and Frenkel pairs, nearly all in halides, and a like calculation of neutral oxygen vacancies was 0.8 eV off."}, "notes": ["Charges from +2 to −2 were calculated, in a supercell of 55 atoms whose images lie 11.4 Å apart. There, at one mean-value k-point, away from Γ, VASP relaxed 28 defect structures with PBEsol, and then, with r²SCAN+rVV10, the best at each charge that the defect held. A relaxation stops, often at its first step in the second functional, once it is predicted to gain under 4 meV more in the first or 8 meV in the second, and that gain is counted. One that runs out of steps may have up to 50 meV left. The size correction (after Kumagai and Oba) uses a static permittivity of 8 to 81 by axis.", "Only the nearest neighbours are listed, so longer bonds may be left out.", "The remaining notes are on the crystal's structure and ground state.", "r²SCAN leaves the 4f electron of trivalent Ce at the Fermi level, which can make an insulator a metal. A partly filled 4f shell has several states in r²SCAN, and a calculation can end in one that is up to 0.1 eV per atom above the lowest.", "Without spin–orbit coupling, a narrow gap in r²SCAN+rVV10 of a compound of Sb, Te, Hg or Tl can be too wide as well as too narrow."], "caution": "Some of these results are doubtful; see the notes after them.", "structure": {"cell": {"a": 6.912, "b": 11.99, "c": 6.978, "beta": 109.97}, "sites": [["Na", "4g", 0, 0.1684, 0], ["Ce", "2c", 0, 0, 0.5], ["Sb", "4h", 0, 0.3308, 0.5], ["S", "4i", 0.2452, 0, 0.2719], ["S", "8j", 0.2408, 0.17, 0.7259]], "relaxed_in": "r²SCAN+rVV10", "starting_structure": "a calculated one from the Alexandria database"}, "values": {"stable_charges": null, "transition_levels": null, "formation_energy_with_fermi_level_at_valence_band_top_eV": null, "formation_energy_with_fermi_level_in_mid_gap_eV": null}, "ground_state": {"method": "r²SCAN+rVV10", "program": "our DFT code", "energy_above_hull_meV_per_atom": 65, "magnetic_order": "none"}, "notes_on_the_results": {"notes": ["The band edges are HSE06's, by our DFT code, 1.5 eV apart. Aligned by the mean electrostatic potential, HSE06's valence-band top lies 0.17 eV below r²SCAN+rVV10's, and its conduction-band bottom 0.67 eV above r²SCAN+rVV10's, whose gap is 0.63 eV with the supercell's settings. These values leave out spin–orbit coupling, which narrows the ground state's gap by 0.10 eV. Unless it is said below, a deep level stays put while those edges move, so its depth changes by that edge's shift.", "The defect's levels aren't settled, since at a charge of −1 and −2 a run didn't finish or didn't settle.", "The study goes on without counting those runs of the defect, so none of the numbers below is settled. That leaves no calculated state at a charge of −1 and −2, though one there may be stable. It may lie far lower, so any formation energy below may be far too high, and any charge beyond those that were calculated is a guess. As the Fermi level rises through the gap, the defect's charge goes from +1 to 0. (+1/0) lies 0.28 eV above the valence-band top and 1.20 eV below the conduction-band bottom.", "At a charge of +1, with one unpaired electron and 67% of the atoms' spin on one V, it has 6 S at 2.39 to 2.61 Å, where Sb had 6 S at 2.68 to 2.80 Å. At a charge of 0, with two unpaired electrons and 72% of the atoms' spin on one V, it has 6 S at 2.45 to 2.60 Å, where Sb had 6 S at 2.68 to 2.80 Å.", "Formation energy, not settled: 0.20 eV with the Fermi level in mid-gap (−0.08 eV at the valence-band top and 0.20 eV at the conduction-band bottom), under the conditions of growth that favour the defect most, with chemical potentials, counted from the elements at 0 K, of −3.05 eV for V and −0.88 eV for Sb, in equilibrium with solid NaSbS₂ from the Materials Project, solid Ce₃S₅ (structure by analogy), solid Na₂CeS₃ (structure by analogy), solid NaV₂S₄ from Alexandria and solid CeS₂ from the Materials Project. Where the energy is below zero, the defect would form until it had moved the Fermi level. These energies put the crystal 66 meV per atom above its competing phases of other formulas, so it is taken as level with them, which narrows the chemical potentials' range or fixes them.", "At a charge of +1 the defect can capture an electron from the conduction-band bottom, which frees 1.20 eV. Its luminescence isn't settled, since its levels aren't, so these numbers are only for information. The atoms then move, by 2.5 amu^½ Å in mass-weighted distance, and give 0.24 eV to phonons, so the emission peaks at 0.95 eV. Of that relaxation, 0.13 eV is the correction for the cell's size, mostly for the ions' polarisation beyond it. The motion and its forces are only those within the cell. By the forces that set off that motion, the phonons' mean energy is 27 meV, and so the Huang–Rhys factor is 9.2. That makes the band 0.19 eV wide at half its height in the cold, and 0.28 eV at 300 K. The two states' parabolas cross 0.92 eV up, which is the classical barrier to capture without light. Any error in HSE06's gap passes into these energies.", "At a charge of 0, −1 and −2 at least one starting structure didn't settle, or rearranged the whole cell, and is left out. Where V has a partly filled d or f shell, its levels are less sure, since r²SCAN misplaces such a shell. Much of the conduction-band bottom lies on Ce, whose 4f levels r²SCAN+rVV10 misplaces, so the defect's levels are less sure than usual.", "The remaining notes are on the crystal's structure and ground state.", "Its Ce comes out tetravalent, with no moment, which is doubtful in a compound without N, O, F or Cl: in our tests Ce was trivalent in all 30 such compounds that had a gap and a measured structure, though most of their formulas ask for that. So the real crystal, if it exists, may have moments on Ce, and then a narrower gap or none, whatever the method's usual error."]}, "run_times": {"this_property": ["Our DFT code, r²SCAN single point, 2 runs (11 atoms): 11 s (36 k-points) and 69 s (160 k-points) on 4 vCPUs (Intel Xeon).", "Our DFT code, r²SCAN single point with band energies (11 atoms, 100 k-points, bands at 150 k-points): 18 s on 16 vCPUs (Intel Xeon).", "Our DFT code, r²SCAN single point with band energies, 2 runs (11 atoms): 17 s (80 k-points, bands at 4 k-points) and 19 s (100 k-points, bands at 20 k-points) on 4 vCPUs (Intel Xeon).", "Our DFT code, HSE06 single point (11 atoms, 4×4×4 k-mesh): 2.4 min on 16 vCPUs (Intel Xeon).", "Our DFT code, r²SCAN DFPT Γ-point phonons, permittivity and Born charges with their ground state (11 atoms, 160 k-points, 640-point k-mesh for the field's response in a reduced basis, 1,920-point k-mesh for the sum of the electric susceptibility): 36 min on 16 vCPUs (Intel Xeon).", "pydefect, finite-size charge corrections, 16 runs: 2 to 3 s each on 4 vCPUs, summing to 38 s.", "Its runs, timed or not, include those on the perfect crystal, and any on an element, but not those behind its hull of competing phases."]}}